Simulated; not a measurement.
{"formula": "TlCuF5", "space_group": "C2/c", "property": "relaxed structure and formation energy", "method": {"name": "r²SCAN+U (U = 3 eV on Cu)", "program": "our DFT code", "known_error": "On oxides, oxysalts and halides of mono- and divalent Cu in our tests, each left out of the fit of its elements' energies, it missed measured formation enthalpies by 0.02 eV per atom on average. Its competing phases and elements may have used any of our builds. Put on one zero, their energies agreed within 0.13 meV per atom in nine of ten, but about one magnetic run in fifty ended in another state."}, "notes": ["A learned potential took the relaxation's first steps, and DFT finished it. No distortion of lower symmetry was looked for, except any that an order of spins or orbitals brings, so the crystal may be unstable against one.", "The values with spin–orbit coupling rest on a further run, with no atom moved and the spins started along c. All the others leave it out. In our tests on six compounds, our DFT code and VASP differed by 0.01 eV per atom on average in the coupling's effect on the formation energy.", "The hull is built from a list of measured and predicted phases of these elements, in the same method. Most of those were relaxed by a learned potential and then loosely by DFT, which in a few left the potential's cell as it was.", "The energies of the metals with a U, and of O₂, F₂ and Cl₂, each have a shift that is fitted to measured formation enthalpies.", "A label such as F1 counts that element's sites, in the structure's order.", "The formation energy is relative to hcp Tl, Cu's fitted energy and F₂'s fitted energy.", "Our list of phases has no other structure of this formula, so none was compared.", "Its gap is called direct or indirect in the zone of the magnetic cell, which is twice as large as the crystal's primitive cell and folds its bands.", "In our tests on five chlorides and bromides, the gap in r²SCAN with a U was up to 1.5 eV too narrow. We have tested no fluoride, whose gap may be several eV too narrow.", "r²SCAN+U can choose the wrong magnetic order, or give one to a crystal that really has none.", "Where Cu is beyond divalent, the gap and the moments can be false: r²SCAN with a U gave both to LaCuO₃, whose films are paramagnetic metals (Wang et al., arXiv:2504.07369, 2025)."], "caution": "Some of these results are doubtful; see the notes after them.", "values": {"formation_energy_eV_per_atom": -1.923, "energy_above_hull_meV_per_atom": 37, "band_gap_eV": 2.32, "gap_is_direct": true, "least_direct_gap_eV": 2.32, "density_g_per_cm3": 5.96, "volume_Å3_per_atom": 14.45, "magnetic_order": "antiferromagnetic", "kind_of_order_is_decided_in_this_method": true, "net_moment_μB_per_formula_unit": 0.0, "formation_energy_with_spin_orbit_eV_per_atom": -1.904, "band_gap_with_spin_orbit_eV": 2.33, "dimensions_of_bonding": 3, "is_polar": false, "nearest_neighbours_Å": {"Cu–F": 1.91, "Tl–F": 2.02}, "neighbours": {"Tl": "7 F (2 at 2.02, 2 at 2.32 and 3 at 2.38 Å, the nearest two 177° apart)", "Cu": "6 F (2 at 1.91, 2 at 1.95 and 2 at 2.17 Å) [CuF₆ octahedron, uneven bonds, angles 84 to 96°]", "F1": "2 Cu at 1.95 Å (152° apart) and 1 Tl at 2.38 Å", "F2": "1 Cu at 1.91 Å and 2 Tl at 2.32 and 2.38 Å", "F3": "1 Tl at 2.02 Å and 1 Cu at 2.17 Å (Tl–F–Cu 173°)"}, "shortest_distances_of_other_pairs_Å": {"Tl–Cu": 3.43, "Cu–Cu": 3.78, "Tl–Tl": 3.84}, "lowest_mixture_of_other_formulas": [{"formula": "TlF3", "space_group": "Pnma", "share_of_atoms": 0.571, "formation_energy_eV_per_atom": -2.022, "structure_is_from": "the Materials Project"}, {"formula": "CuF2", "space_group": "P2_1/c", "share_of_atoms": 0.429, "formation_energy_eV_per_atom": -1.878, "structure_is_from": "the Materials Project"}], "energy_above_that_mixture_meV_per_atom": 37}, "structure": {"cell": {"a": 9.139, "b": 6.409, "c": 7.563, "beta": 114.07}, "sites": [["Tl", "4e", 0, 0.4461, 0.25], ["Cu", "4a", 0, 0, 0], ["F", "4e", 0, 0.0746, 0.25], ["F", "8f", 0.0156, 0.2941, 0.9705], ["F", "8f", 0.2575, 0.0458, 0.6342]], "relaxed_in": "r²SCAN+U (U = 3 eV on Cu)", "before_relaxation": {"source": "a calculated one from the Alexandria database", "space_group": "C2/c", "cell": {"a": 9.036, "b": 6.551, "c": 7.691, "beta": 114.8}, "sites": [["Tl", "4e", 0, 0.4475, 0.25], ["Cu", "4a", 0, 0, 0], ["F", "4e", 0, 0.0857, 0.25], ["F", "8f", 0.0188, 0.2997, 0.9698], ["F", "8f", 0.2437, 0.0399, 0.6289]]}}, "notes_on_the_results": {"notes": ["Through its 7 F, Tl shares edges with 2 Tl and 2 Cu, and corners with 4 Cu. Through its 6 F, Cu shares edges with 2 Tl, and corners with 4 Tl and 2 Cu (Cu–F–Cu 152°).", "The relaxed crystal is itself among the listed phases, one from Alexandria.", "Occupations of the d shells' natural orbitals, out of 1 for each spin, with U = 3 eV on Cu: Cu, majority 1.00, 0.99 × 3, 0.98 and minority 1.00 × 2, 0.99, 0.98, 0.20.", "The electrons with a U may settle in several states, and this is the lowest that a search found in this cell."]}, "run_times": {"relaxation_and_ground_state": ["The learned potential PET-MAD, first guess at the structure, which DFT may not use (14 atoms): 17 s on 4 vCPUs (Intel Xeon).", "Our DFT code, r²SCAN+U single point, 7 runs (14 atoms): from 10 s (48 k-points, light settings) to 30 s (4×4×4 k-mesh, spin-polarised, light settings) on 4 vCPUs (Intel Xeon), summing to 2.5 min.", "Our DFT code, r²SCAN+U single point, 11 runs (spin-polarised): from 10 s (28 atoms, 24 k-points, light settings) to 83 s (28 atoms, 120 k-points) on 16 vCPUs, summing to 3.9 min.", "Our DFT code, r²SCAN+U search for the lowest filling of the orbitals, 2 runs (spin-polarised, light settings): 45 s (14 atoms, 15 k-points) and 50 s (28 atoms, 8 k-points) on 4 vCPUs (Intel Xeon).", "Our DFT code, r²SCAN+U relaxation, 2 runs (spin-polarised, 7 steps): 19 s (14 atoms, 48 k-points) and 2.8 min (28 atoms, 120 k-points) on 16 vCPUs (Intel Xeon).", "Our DFT code, r²SCAN+U single point with band energies, 3 runs (28 atoms, spin-polarised): from 21 s (18 k-points, bands at 12 k-points) to 85 s (120 k-points, bands at 107 k-points) on 16 vCPUs, summing to 2.2 min.", "Our DFT code, r²SCAN+U+SOC single point with band energies (28 atoms, 18 k-points, bands at 12 k-points): 55 s on 16 vCPUs (Intel Xeon).", "Together these used 3.0 vCPU-hours."]}}